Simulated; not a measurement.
{"formula": "ScPd2Au", "space_group": "Pmmn", "property": "electric field gradients and quadrupole couplings", "method": {"name": "r²SCAN", "program": "our DFT code", "known_error": "These runs use's own PAW data, which differ from the ground state's."}, "notes": ["The gradients are for atoms at rest. Vzz is the tensor's principal value of largest size. A coupling is the size of eQVzz/h, for the isotope's tabulated quadrupole moment Q (Stone, IAEA, INDC(NDS)-0833, 2021).", "Spin–orbit coupling is left out, which can move the gradients at and beside Au. In our tests it moved some heavy elements' by next to nothing, and Bi's in Bi₂Se₃ by over half."], "caution": "Some of these results are doubtful; see the notes after them.", "values": {"sites": {"Sc": {"Vzz_1e21_V_per_m2": 0.8, "asymmetry": 0.51, "isotope": "45Sc", "quadrupole_coupling_size_MHz": 4.27, "highest_NQR_line_MHz": 0.891}, "Pd": {"Vzz_1e21_V_per_m2": -3.04, "asymmetry": 0.19, "isotope": "105Pd", "quadrupole_coupling_size_MHz": 48.5, "highest_NQR_line_MHz": 14.4}, "Au": {"Vzz_1e21_V_per_m2": 14.5, "asymmetry": 0.14, "Vzz_axis": "along b (towards a neighbouring Sc)", "isotope": "197Au", "quadrupole_coupling_size_MHz": 192, "highest_NQR_line_MHz": 96.3}}}, "structure": {"origin_choice": 2, "cell": {"a": 4.628, "b": 5.758, "c": 4.95}, "sites": [["Sc", "2a", 0.25, 0.25, 0.1735], ["Pd", "4e", 0.25, 0.0012, 0.6737], ["Au", "2b", 0.25, 0.75, 0.1826]], "relaxed_in": "r²SCAN", "starting_structure": "a calculated one, made by putting other elements into a structure from the Materials Project or the Crystallography Open Database and relaxing it with the learned potential PET-OMat"}, "ground_state": {"method": "r²SCAN", "program": "our DFT code", "energy_above_hull_meV_per_atom": 54, "magnetic_order": "none"}, "notes_on_the_results": {"notes": ["By Löwdin's projections in our DFT code, Au's d orbitals hold 9.65 electrons, and dxy + dx²−y² − (dxz + dyz)/2 − dz² is +0.02, with z along the axis of Vzz. These counts move charge from anions to cations, so they compare only between sites with like neighbours, and to about 0.03 electron. A positive imbalance makes Vzz more positive, but uneven p orbitals, which aren't counted, often outweigh it.", "The gradient at Pd is what is left of large parts that cancel. In our repeats of gradients over 0.3 × 10²¹ V/m² that passed our other checks, our DFT code's and VASP's sizes differed by over a quarter at 3 of 36 sites of Pd.", "The gradient at Au is less sure than the known error says. Those of linear gold(I) were 11 to 38% too small, and those of square-planar gold(III) up to 1.9 mm/s off, most of all where the measured one is near zero.", "At Sc and Pd, a coarser mesh of k-points may change the gradient by up to a quarter, or by 0.04 × 10²¹ V/m² where it is small.", "The remaining notes are on the crystal's structure and ground state.", "The crystal lies 54 meV per atom above another structure of this formula, one from OQMD in space group P4/mmm."]}, "run_times": {"this_property": ["Our DFT code, r²SCAN single point with electric field gradients (8 atoms, 2,940 k-points): 66 s on 4 vCPUs (Intel Xeon).", "Our DFT code, r²SCAN single point with electric field gradients on a coarser k-mesh as a check (8 atoms, 1,440 k-points): 85 s on 4 vCPUs (Intel Xeon).", "Our DFT code, r²SCAN single point (8 atoms, 672 k-points): 39 s on 4 vCPUs (AMD EPYC).", "Together these used 13 vCPU-minutes."]}}